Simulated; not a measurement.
{"material": "amorphous As₃₄Sb₈Te₅₈", "nominal_atomic_percent": {"As": 34.0, "Sb": 8.0, "Te": 58.0}, "how_its_cells_were_made": "A learned potential (a NEP) cooled 6 melts of about 100 atoms (starting temperature 1200 K) at 0.7 to 2.1 K/ps, under 0.3 GPa, and another, PET-MAD, annealed them. VASP, in r²SCAN+rVV10 without spin, then relaxed each glass's atoms and volume at 0 K. The melts were cooled under a load, which was chosen to bring six trial glasses near their measured densities. So fast a quench leaves more disorder than a real glass has, and the composition may really crystallise or unmix.", "cell": "Number 2 of 6. One cell's values scatter about the glass's.", "atoms_in_the_cell": {"As": 34, "Sb": 8, "Te": 58}, "structure": {"method": "A learned potential's quench, last relaxed in r²SCAN+rVV10 by our DFT code.", "cubic_cell_side_angstrom": 14.825, "positions_angstrom": {"As": [[11.71, 2.36, 0.95], [14.25, 14.29, 1.36], [6.24, 10.19, 5.65], [1.72, 4.64, 11.6], [2.38, 7.39, 2.09], [13.81, 0.28, 3.67], [2.71, 0.01, 3.19], [8.52, 5.72, 8.13], [10.81, 6.67, 8.04], [7.34, 9.07, 0.15], [14.19, 6.16, 9.47], [12.19, 4.81, 8.94], [8.45, 3.67, 14.16], [7.1, 6.83, 11.87], [1.73, 0.18, 0.94], [3.87, 2.11, 9.91], [12.99, 4.0, 6.74], [5.75, 4.87, 4.4], [6.68, 6.75, 14.3], [3.24, 5.88, 0.32], [7.34, 3.74, 10.32], [8.78, 3.69, 6.72], [14.71, 12.27, 2.74], [14.25, 8.51, 3.57], [1.22, 7.87, 6.67], [4.37, 7.72, 13.91], [9.27, 2.41, 1.34], [6.84, 8.93, 7.78], [2.58, 2.86, 13.18], [14.72, 6.51, 4.97], [0.91, 13.74, 4.46], [4.92, 9.51, 0.76], [9.64, 5.73, 0.02], [1.92, 5.63, 3.8]], "Sb": [[12.8, 13.62, 9.93], [10.94, 0.11, 13.46], [12.02, 4.52, 14.21], [8.03, 12.98, 2.76], [13.92, 11.9, 13.42], [8.38, 10.99, 11.07], [12.13, 3.9, 3.09], [1.13, 10.4, 9.82]], "Te": [[10.14, 9.46, 12.77], [7.97, 14.47, 0.04], [3.75, 6.12, 10.94], [1.95, 11.22, 1.51], [1.62, 8.94, 13.2], [8.95, 2.15, 8.86], [10.09, 3.04, 12.25], [9.16, 9.91, 8.52], [1.38, 9.8, 4.91], [13.76, 0.52, 12.81], [4.74, 8.1, 2.95], [6.77, 12.23, 13.76], [4.26, 0.19, 8.13], [6.52, 0.22, 3.96], [4.1, 11.44, 6.57], [10.16, 14.0, 10.89], [9.98, 1.4, 4.73], [6.22, 3.04, 6.31], [9.75, 6.98, 11.62], [13.2, 7.1, 11.64], [6.4, 13.5, 9.56], [1.08, 2.73, 0.92], [5.18, 3.34, 13.55], [13.32, 6.03, 1.68], [8.07, 14.22, 7.44], [14.57, 1.74, 8.74], [3.74, 6.11, 5.68], [4.02, 12.63, 2.8], [6.28, 1.6, 11.59], [11.35, 5.73, 5.62], [2.61, 1.93, 6.15], [1.0, 12.71, 8.19], [13.13, 2.55, 10.95], [5.2, 4.62, 8.79], [6.13, 9.26, 11.46], [2.66, 11.42, 12.14], [11.37, 12.27, 14.56], [5.78, 1.58, 1.59], [13.88, 8.46, 8.07], [12.0, 9.41, 4.73], [8.23, 11.88, 5.61], [0.89, 5.95, 13.76], [14.79, 2.7, 3.63], [13.85, 11.6, 6.5], [7.79, 7.17, 6.07], [10.66, 13.84, 3.39], [3.58, 9.45, 8.4], [9.07, 4.83, 2.45], [8.4, 8.46, 2.49], [14.06, 9.38, 14.66], [13.08, 10.93, 10.88], [2.26, 0.76, 11.64], [4.58, 13.72, 12.66], [10.76, 10.08, 2.32], [11.98, 1.46, 6.73], [4.13, 3.41, 2.92], [11.49, 12.79, 7.54], [1.96, 3.52, 8.27]]}}, "density": {"method": "The volume that VASP's r²SCAN+rVV10 gave after the learned potential's quench.", "known_error": "It was about 4% under the measured density in 32 chalcogenide glasses and films.", "g_per_cm3": 5.57}, "thermal_conductivity": {"method": "Calculated by the harmonic theory of Allen and Feldman, in r²SCAN+rVV10 without spin, by our plane-wave PAW DFT code. That relaxed the cell's atoms again at its volume, to 0.003 eV/Å, and found its force constants by perturbation theory, at 300 eV and Γ. They were interpolated to 4×4×4 wavevectors. The long-ranged forces of the Born charges are left out in this cell, where the filled and empty levels at that k-point, which may be a defect's, lie within 0.5 eV, and the levels there are smeared by 0.05 eV. A mode's diffusivity sums its couplings to the others by the heat flux, and we gave that sum's delta function a Gaussian's standard deviation of 0.29 meV, which is four spacings of the lower half of the modes. The modes have Bose–Einstein statistics, and the structure is frozen at every temperature. Anharmonicity, the long free paths of sound waves, any electrons' heat and a film's interfaces are left out.", "known_error": "It usually reads low, and it failed its check on changes. For about 35 chalcogenide glasses and films at room temperature, it gave a median of about 0.75 of the measured value, and 0.6 to 1.15 for eight in ten. Most bulk selenides read about 0.7, as did Ge₂Sb₂Te₅, the best-measured film, while one laboratory's films and two Te-rich glasses mostly read high. It followed the changes among bulk Ge–Ga–Se glasses, but among like tellurides it did worse than assuming none. Other temperatures are unchecked, and many such glasses soften or crystallise below 600 K.", "at_300_k_w_per_m_k": 0.133, "along_x_y_and_z_at_300_k_w_per_m_k": [0.136, 0.129, 0.134], "by_temperature_w_per_m_k": {"100 K": 0.126, "150 K": 0.13, "200 K": 0.132, "250 K": 0.132, "300 K": 0.133, "400 K": 0.133, "500 K": 0.133, "600 K": 0.134}}, "notes_on_the_results": {"remarks": ["1 of the 6 melts showed Bragg peaks at first, and ended amorphous only when cooled again, faster."]}, "run_times": ["r²SCAN+rVV10 relaxation, perturbation theory and Allen–Feldman sums in our DFT code (100 atoms): 2,814 s on 16 vCPUs (AMD EPYC)."]}